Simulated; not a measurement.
{"formula": "V2CrCoIr2Al2", "space_group": "P-4m2", "property": "magnetocrystalline anisotropy and orbital moments", "method": {"name": "r²SCAN with spin–orbit coupling, in the projected form, by second variation, summed by tetrahedra, without the spins' canting", "program": "dft", "known_error": "On 20 ferromagnetic metals in our tests, given their measured structures and orders, it had the measured easy direction for 16 and the anisotropy constant within a factor of two for 10, but another order can reverse its sign. r²SCAN has no unique form for spins that can tilt. On 60 random magnets with small cells, in the DFT code but with smearing, older PAW data and coarser k-meshes, the spin–orbit part in its multicollinear form, which we trust less, differed from the projected form's by a median of 21%, and had the other sign for 6."}, "notes": ["In the calculated order, spins are opposed in all of the Cr–V pairs at 2.56 Å and in none of the Co–V pairs at 2.59 Å. The real crystal's pattern can be another.", "With so heavy an element, second variation can be a third off a self-consistent result.", "The anisotropy is for 0 K, and includes the dipolar energy. We haven't tested the orbital moments against measurements.", "An element's sites are numbered as they come in the structure.", "The remaining notes are on the crystal's structure and ground state.", "r²SCAN puts the magnetic metals Cr, Fe and Co too low in energy beside many of their compounds, so one that has been made can seem unstable, most of all where that element is among its competing phases.", "r²SCAN can give a metal moments that are too large, or that the real one lacks, and can choose the wrong order."], "structure": {"cell": {"a": 4.191, "c": 5.963}, "sites": [["V", "2g", 0, 0.5, 0.2452], ["Cr", "1a", 0, 0, 0], ["Co", "1c", 0.5, 0.5, 0.5], ["Ir", "1b", 0.5, 0.5, 0], ["Ir", "1d", 0, 0, 0.5], ["Al", "2g", 0, 0.5, 0.7397]], "relaxed_in": "r²SCAN", "starting_structure": "a calculated one from the Open Quantum Materials Database"}, "values": {"anisotropy_constant_MJ_per_m3": -2.02, "anisotropy_energy_meV_per_magnetic_atom": -0.33, "easy_plane_at_right_angles_to": "c", "direction_is_clear_of_the_k_point_error": true, "spin_magnetisation_T": 0.11, "orbital_moments_μB": {"spins along c": {"V": 0.004, "Cr": 0.043, "Co": 0.02, "Ir1": 0.029, "Ir2": -0.025}, "spins along a": {"V": 0.011, "Cr": 0.026, "Co": 0.021, "Ir1": 0.031, "Ir2": -0.029}}}, "ground_state": {"method": "r²SCAN", "program": "dft", "energy_above_hull_meV_per_atom": 13, "magnetic_order": "ferrimagnetic"}, "notes_on_the_results": {"notes": ["Spin–orbit coupling is added to the collinear state by second variation. In r²SCAN the spin moments within atomic spheres are V 0.79, Cr −1.85, Co 1.51, Ir1 −0.09, Ir2 0.04 μB. The magnetic atoms are taken to be those of V, Cr and Co.", "The spins lie in the plane at right angles to c. Along c they cost 0.330 meV per magnetic atom more, so K = −2.02 MJ/m³, to within about 0.07 from the k-points and how they are summed.", "In meV per magnetic atom, the energy along a less that along c is made of −0.327 from spin–orbit coupling in second variation with smearing, +0.003 from removing the smearing and −0.005 from the dipolar fields between the atoms (without a sample's shape). Half the change in each element's spin–orbit energy is V +0.002, Cr +0.002, Co +0.011, Ir −0.328, Al +0.000. That splits what two elements cause together equally between them, and would add up to the first part if second order were exact.", "Orbital moments are means over a site's atoms, projected on orthogonalised (Löwdin) atomic orbitals, in second variation, and positive where parallel to the atom's spin.", "The anisotropy field 2|K|/M would be 45.6 T, but no field, magnetic hardness or energy product is given as a value where μ₀M is under 0.2 T.", "The dipolar part is summed over the spin density of the run without spin–orbit coupling. It leaves out each atom's field on itself, taking an atom to be all the points that lie nearest to it.", "In its projected form, r²SCAN sees the spin density only along the direction that is being tested, so a tilt of the spins away from that direction has no exchange field. Symmetry lets the spins cant when they lie along some of these directions. The projected form leaves out the energy of that canting, which can exceed the whole anisotropy, and reverse its sign.", "The finest k-mesh has 15,309 points. The directions' energies are summed on it by tetrahedra, which have no smearing but converge more slowly with the k-mesh. The density, the spin and orbital moments and the elements' shares have a Gaussian smearing of 0.1 eV. The PAW data and the cutoff, of 627 eV, are the defaults of the DFT code."]}, "run_times": {"this_property": ["r²SCAN single point (8 atoms, 567 k-points, spin-polarised): 2.1 min on 4 vCPUs (Intel Xeon).", "NumPy and SciPy, dipolar sum over the spin density: 10 s on 4 vCPUs (Intel Xeon).", "r²SCAN single point with force-theorem magnetic anisotropy, continued from the converged state, 2 runs (8 atoms, 567 k-points, spin-polarised): 24 min (4,536-point k-mesh for the non-self-consistent bands) and 45 min (15,309-point k-mesh for the non-self-consistent bands) on 4 vCPUs (Intel Xeon).", "Together these used 4.7 vCPU-hours."]}}